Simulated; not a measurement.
{"formula": "Li2BiNpTe4", "space_group": "P2/m", "property": "band gap", "method": {"name": "HSE06, without phonons or spin–orbit coupling", "program": "dft", "known_error": "We have no test on such magnets, and in our tests on four magnetic dioxides of actinides HSE06 missed the measured gap by 0.3 eV on average."}, "notes": ["Whether the gap is direct is judged in the zone of the magnetic cell, which is 4 times as large as the crystal's primitive cell and folds its bands.", "Spin–orbit coupling, which is left out, may narrow or close this gap.", "In our tests on 266 insulators with bismuth, it took 0.45 eV off the gap in the median, and up to 1.7.", "HSE06 with spin–orbit coupling isn't set up here for magnets.", "The remaining notes are on the crystal's structure and ground state.", "A partly filled 5f shell has several states in r²SCAN, and a calculation can end in one that is up to 0.1 eV per atom above the lowest, with another gap and another ranking of the magnetic orders.", "The ground state's moments on neptunium are the spins alone, without the orbital moments that spin–orbit coupling brings. The real moments on neptunium, and their order, may be quite different, or they may vanish.", "The ground state's band edges weren't searched for again with spin–orbit coupling, so its gap with that may be too wide. The ground state's two gaps alone don't show whether spin–orbit coupling has inverted the bands.", "r²SCAN+rVV10 can choose the wrong magnetic order, or give one to a crystal that really has none."], "structure": {"cell": {"a": 7.518, "b": 4.405, "c": 7.616, "beta": 109.85}, "sites": [["Li", "1a", 0, 0, 0], ["Li", "1f", 0, 0.5, 0.5], ["Bi", "1e", 0.5, 0.5, 0], ["Np", "1g", 0.5, 0, 0.5], ["Te", "2m", 0.2371, 0, 0.7476], ["Te", "2n", 0.237, 0.5, 0.2443]], "relaxed_in": "r²SCAN+rVV10", "starting_structure": "a calculated one from the Alexandria database"}, "values": {"band_gap_eV": 1.58, "gap_type": "indirect", "least_direct_gap_eV": 1.68, "band_gap_with_spin_orbit_eV": null}, "ground_state": {"method": "r²SCAN+rVV10", "program": "dft", "energy_above_hull_meV_per_atom": 11, "band_gap_eV": 1.01, "band_gap_with_spin_orbit_eV": 0.46, "magnetic_order": "antiferromagnetic"}, "run_times": {"this_property": ["HSE06 single point with band energies, 2 runs (32 atoms, 9 k-points, bands at 8 k-points, spin-polarised): 19 to 32 min each on 32 vCPUs.", "PBEsol+U single point, 2 runs (32 atoms, 3 k-points, spin-polarised): 25 s to 1.8 min each on 4 vCPUs (Intel Xeon).", "PBEsol+U search for the lowest filling of the orbitals (32 atoms, 3 k-points, spin-polarised, light settings): 5.7 min on 4 vCPUs (Intel Xeon).", "Together these used 28 vCPU-hours."]}}